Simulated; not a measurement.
{"formula": "Ba2Pd4ZnGa3", "space_group": "P-4m2", "property": "electric field gradients and quadrupole couplings", "method": {"name": "r²SCAN", "program": "dft", "known_error": "In our tests on 74 crystals, 83 quadrupole couplings of various elements lay typically 10% from the measured ones, and within 25% four times in five, though small ones can be far off."}, "caution": "Some of these results are doubtful; see the notes after them.", "values": {"sites": null}, "structure": {"cell": {"a": 4.526, "c": 10.337}, "sites": [["Ba", "2g", 0, 0.5, 0.2485], ["Pd", "1a", 0, 0, 0], ["Pd", "1b", 0.5, 0.5, 0], ["Pd", "2g", 0, 0.5, 0.6254], ["Zn", "1c", 0.5, 0.5, 0.5], ["Ga", "1d", 0, 0, 0.5], ["Ga", "2g", 0, 0.5, 0.8836]], "relaxed_in": "r²SCAN", "starting_structure": "a calculated one from the Alexandria database"}, "ground_state": {"method": "r²SCAN", "program": "dft", "energy_above_hull_meV_per_atom": 29, "magnetic_order": "none"}, "notes_on_the_results": {"notes": ["The gradients are for atoms at rest. Vzz is the tensor's principal value of largest size, in 10²¹ V/m², and η its asymmetry. C_Q is the size of eQVzz/h, for ⁶⁹Ga, which has spin 3/2 and Q = +171 mb (Stone, IAEA, INDC(NDS)-0833, 2021). A site's number counts its element's sites in the structure's order. None is given as a value, since a gradient at Ga didn't settle.", "The gradient at Ga1 didn't settle, since its Vzz of about −0.22 changes by 0.09 on a coarser mesh of k-points.", "At Ga2, Vzz = −2.71 along c (towards a neighbouring Pd) and η = 0.17, so ⁶⁹Ga has C_Q = 11.2 MHz and its NQR line at 5.62 MHz.", "By Löwdin's projections, Ga2's p orbital along the axis of Vzz holds 0.77 electrons, and the two across it 0.67 each on average. These counts move charge from anions to cations, so they compare only between sites with like neighbours, and to about 0.03 electron. In our tests an imbalance of under 0.2 electron followed the gradient poorly.", "Vzz at other sites: Ba +2.29, Pd1 +8.17, Pd2 +9.17, Pd3 −5.86, Zn +3.54.", "At another element's site that isn't called unsure, a coarser mesh of k-points may change the gradient by up to a quarter, or by 0.04 × 10²¹ V/m² where it is small."]}, "run_times": {"this_property": ["r²SCAN single point with electric field gradients (10 atoms, 1,960 k-points): 33 s on 16 vCPUs (AMD EPYC).", "r²SCAN single point with electric field gradients (10 atoms, 864 k-points): 58 s on 4 vCPUs (AMD EPYC).", "r²SCAN single point (10 atoms, 432 k-points): 48 s on 4 vCPUs (AMD EPYC).", "Together these used 16 vCPU-minutes."]}}